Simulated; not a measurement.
{"formula": "Mg3PtIn3", "space_group": "P6_3/mmc", "property": "electric field gradients and quadrupole couplings", "method": {"name": "r²SCAN", "program": "dft", "known_error": "These runs use's own PAW data, which differ from the ground state's."}, "notes": ["The gradients are for atoms at rest. Vzz is the tensor's principal value of largest size. A coupling is the size of eQVzz/h, for the isotope's tabulated quadrupole moment Q (Stone, IAEA, INDC(NDS)-0833, 2021).", "Spin–orbit coupling is left out, which can move the gradients at and beside Pt and In. In our tests it moved some heavy elements' by next to nothing, and Bi's in Bi₂Se₃ by over half.", "We haven't compared a gradient at Pt with measurement, so the known error doesn't cover it."], "caution": "Some of these results are doubtful; see the notes after them.", "values": {"sites": {"Mg": {"Vzz_1e21_V_per_m2": 1.93, "asymmetry": 0.4, "isotope": "25Mg", "quadrupole_coupling_size_MHz": 9.27, "highest_NQR_line_MHz": 2.7}, "Pt": {"Vzz_1e21_V_per_m2": -4.98, "asymmetry": 0.0, "Vzz_axis": "along c"}, "In": {"Vzz_1e21_V_per_m2": 3.27, "asymmetry": 0.05, "isotope": "115In", "quadrupole_coupling_size_MHz": 61.0, "highest_NQR_line_MHz": 10.2}}}, "structure": {"cell": {"a": 8.758, "c": 4.456}, "sites": [["Mg", "6h", 0.557, 0.114, 0.25], ["Pt", "2c", "1/3", "2/3", 0.25], ["In", "6h", 0.1471, 0.2942, 0.25]], "relaxed_in": "r²SCAN", "starting_structure": "a calculated one from the Alexandria database"}, "ground_state": {"method": "r²SCAN", "program": "dft", "energy_above_hull_meV_per_atom": 76, "magnetic_order": "none"}, "notes_on_the_results": {"notes": ["At Pt, a coarser mesh of k-points changes the gradient by 12%.", "By Löwdin's projections in the DFT code, Pt's d orbitals hold 9.31 electrons, and dxy + dx²−y² − (dxz + dyz)/2 − dz² is −0.04, with z along the axis of Vzz. These counts move charge from anions to cations, so they compare only between sites with like neighbours, and to about 0.03 electron. A positive imbalance makes Vzz more positive, but uneven p orbitals, which aren't counted, often outweigh it.", "The gradient at Pt is what is left of large parts that cancel.", "At Mg and In, a coarser mesh of k-points may change the gradient by up to a quarter, or by 0.04 × 10²¹ V/m² where it is small."]}, "run_times": {"this_property": ["r²SCAN single point with electric field gradients (14 atoms, 896 k-points): 86 s on 4 vCPUs (Intel Xeon).", "r²SCAN single point with electric field gradients on a coarser k-mesh as a check (14 atoms, 396 k-points): 22 s on 4 vCPUs (Intel Xeon).", "r²SCAN single point (14 atoms, 396 k-points): 38 s on 4 vCPUs (AMD EPYC).", "Together these used 9.7 vCPU-minutes."]}}